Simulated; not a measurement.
{"formula": "CsMgBiPo3", "space_group": "P2_1/m", "property": "electric field gradients and quadrupole couplings", "method": {"name": "r²SCAN+rVV10", "program": "dft", "known_error": "In our tests on 74 crystals, 83 quadrupole couplings of various elements lay typically 10% from the measured ones, and within 25% four times in five, though small ones can be far off."}, "notes": ["The gradients are for atoms at rest. Vzz is the tensor's principal value of largest size. A coupling is the size of eQVzz/h, for the isotope's tabulated quadrupole moment Q (Stone, IAEA, INDC(NDS)-0833, 2021, and for Bi arXiv:2503.19488). A site's number counts its element's sites in the structure's order. The gradients are calculated with harder PAW data than usual, which can change the gradients at elements other than Bi by about a tenth.", "Spin–orbit coupling is left out, which can move the gradients at and beside Bi and Po. In our tests it moved some heavy elements' by next to nothing, and Bi's in Bi₂Se₃ by over half.", "The remaining notes are on the crystal's structure and ground state.", "Nearly all the compounds of Po from which the hull is built are copies of like elements' compounds, so a missing competing phase is likelier than usual.", "The ground state's two gaps alone don't show whether spin–orbit coupling has inverted the bands.", "Without spin–orbit coupling, the gap in r²SCAN+rVV10 of a compound of Pb, Bi or Po can be far wider than the real one, as it is in PbTe and Bi₂Te₃.", "With spin–orbit coupling a gap in r²SCAN+rVV10 is usually too narrow, unless the bands are inverted, so it needn't be nearer the real one than the gap without."], "values": {"sites": {"Cs": {"Vzz_1e21_V_per_m2": -3.09, "asymmetry": 0.45, "isotope": "133Cs", "quadrupole_coupling_size_MHz": 0.256, "highest_NQR_line_MHz": 0.054}, "Mg": {"Vzz_1e21_V_per_m2": -0.44, "asymmetry": 0.48, "isotope": "25Mg", "quadrupole_coupling_size_MHz": 2.1, "highest_NQR_line_MHz": 0.605}, "Bi": {"Vzz_1e21_V_per_m2": -9.28, "asymmetry": 0.2, "Vzz_axis": "towards a neighbouring Po", "isotope": "209Bi", "quadrupole_coupling_size_MHz": 94.6, "highest_NQR_line_MHz": 15.7}, "Po1": {"Vzz_1e21_V_per_m2": -34.6, "asymmetry": 0.44}, "Po2": {"Vzz_1e21_V_per_m2": 45.3, "asymmetry": 0.22}, "Po3": {"Vzz_1e21_V_per_m2": 8.74, "asymmetry": 0.0}}}, "structure": {"cell": {"a": 10.318, "b": 4.663, "c": 11.065, "beta": 109.37}, "sites": [["Cs", "2e", 0.2188, 0.25, 0.2558], ["Mg", "2e", 0.0827, 0.25, 0.6155], ["Bi", "2e", 0.674, 0.25, 0.1199], ["Po", "2e", 0.1102, 0.25, 0.8828], ["Po", "2e", 0.5232, 0.25, 0.8319], ["Po", "2e", 0.7907, 0.25, 0.4569]], "relaxed_in": "r²SCAN+rVV10", "starting_structure": "a guess, made by putting other elements into another crystal's structure, with its cell estimated from like compounds, by learned potentials and a fit to DFT's volumes"}, "ground_state": {"method": "r²SCAN+rVV10", "program": "dft", "energy_above_hull_meV_per_atom": 12, "magnetic_order": "none"}, "notes_on_the_results": {"notes": ["By Löwdin's projections, Bi's p orbital along the axis of Vzz holds 0.89 electrons, and the two across it 0.88 each on average. These counts move charge from anions to cations, so they compare only between sites with like neighbours, and to about 0.03 electron. In our tests an imbalance of under 0.2 electron followed the gradient poorly."]}, "run_times": {"this_property": ["r²SCAN+rVV10 single point with electric field gradients (12 atoms, 72 k-points, 800 eV cutoff): 46 s on 16 vCPUs (Intel Xeon).", "r²SCAN+rVV10 single point (12 atoms, 72 k-points): 20 s on 16 vCPUs (AMD EPYC).", "Together these used 18 vCPU-minutes."]}}